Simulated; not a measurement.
{"formula": "CuU2Si2O10(OH)2·6H2O", "space_group": "P-1", "property": "refractive index and optical absorption", "method": {"name": "r²SCAN by independent particles, moved to HSE06's gap, without excitons, local fields, phonons or spin–orbit coupling", "program": "dft", "known_error": "We have no test on magnets, and in our tests on 54 other crystals with direct gaps over 1.2 eV, it missed the refractive index measured below the gap by 3% on average."}, "notes": ["The onsets share the error of HSE06's gap. In our tests on nine magnetic oxides of copper, HSE06's gap was always wider than the measured one, by 1.4 eV on average.", "Coordinates of k are in the reciprocal axes of the conventional cell.", "The remaining notes are on the crystal's structure and ground state.", "r²SCAN can choose the wrong magnetic order, or give one to a crystal that really has none."], "caution": "Some of these results are doubtful; see the notes after them.", "values": {"refractive_index_at_long_wavelengths": 1.65, "electronic_permittivity": 2.74, "refractive_index_at_589_nm": 1.68, "refractive_index_at_589_nm_by_polarisation": {"at 3° from b": 1.65, "nearly perpendicular to the bc plane": 1.66, "at 23° from c": 1.72}, "birefringence_at_long_wavelengths": 0.077, "birefringence_at_589_nm": 0.069, "abbe_number": 41, "onset_of_direct_absorption_at_1_per_μm_eV": 4.83, "onset_above_band_gap_eV": 0.69, "onset_of_direct_absorption_at_10_per_μm_eV": 4.94, "direct_absorption_at_589_nm_per_μm": 0, "efficiency_of_an_ideal_solar_cell_0.5_μm_thick_by_direct_absorption_percent": 0.0}, "structure": {"cell": {"a": 6.641, "b": 7.055, "c": 9.293, "alpha": 69.67, "beta": 71.1, "gamma": 88.77}, "sites": [["Cu", "1a", 0, 0, 0], ["U", "2i", 0.3587, 0.2439, 0.5228], ["H", "2i", 0.0388, 0.7156, 0.8854], ["H", "2i", 0.12, 0.913, 0.2447], ["H", "2i", 0.2133, 0.7113, 0.9707], ["H", "2i", 0.1724, 0.3409, 0.2476], ["H", "2i", 0.3002, 0.8754, 0.1], ["H", "2i", 0.4061, 0.2065, 0.0233], ["H", "2i", 0.4728, 0.5983, 0.1279], ["Si", "2i", 0.141, 0.7374, 0.5511], ["O", "2i", 0.0011, 0.2126, 0.567], ["O", "2i", 0.0673, 0.7397, 0.9766], ["O", "2i", 0.022, 0.3271, 0.2588], ["O", "2i", 0.1988, 0.976, 0.1234], ["O", "2i", 0.3033, 0.566, 0.5275], ["O", "2i", 0.313, 0.9221, 0.516], ["O", "2i", 0.3011, 0.1435, 0.741], ["O", "2i", 0.4112, 0.35, 0.3029], ["O", "2i", 0.4552, 0.7141, 0.0392]], "relaxed_in": "r²SCAN", "starting_structure": "a calculated one from the Open Quantum Materials Database"}, "ground_state": {"method": "r²SCAN", "program": "dft", "energy_above_hull_meV_per_atom": 7, "magnetic_order": "ferromagnetic", "kind_of_order_is_decided_in_this_method": false}, "notes_on_the_results": {"notes": ["Every transition is moved up by 2.23 eV, which makes the least direct gap 4.15 eV, as in HSE06. That is also its band gap, to within 0.02 eV.", "The transition across r²SCAN's least direct gap, at the zone-boundary point k = (0, 0, 0.5), is forbidden or nearly so: its Kane energy 2|p|²/m is under 0.01 eV. No transition at that point up to 3.0 eV higher has a mean Kane energy of 1 eV.", "Direct absorption that is under 1 per μm, but can still matter in a thick piece, begins at the least direct gap of 4.15 eV.", "Some polarisation reaches 1 per μm at 4.41 eV, but from 4.47 to 4.80 eV none does, and only at 5.30 eV do they all. The first polarisation lies at 33° from a and the last nearly perpendicular to the ab plane, 67° apart. In between, the strongest absorption falls back to 0.05 per μm, at 4.52 eV.", "Up to 11 eV, the mean ε₂, smoothed by 0.1 eV, has peaks of 1.6 at 5.4 eV, 1.1 at 6.3 eV, 1.0 at 7.1 eV and 1.6 at 9.3 eV.", "The shift exceeds the gap that it corrects, so the strength of the absorption near the edge is uncertain. Where that absorption is strong, the index is uncertain too, even at long wavelengths. In a magnet one shift for all transitions is crude, and those within an ion's own shell, which colour many such crystals, are missing. If p, d or f levels of uranium form a band edge, spin–orbit coupling mixes them, which can brighten a weak or forbidden transition, though not one that parity forbids, and can shrink the spread between polarisations. r²SCAN misplaces the f levels of uranium, so the transitions from or to them are unreliable.", "A weaker band lies below the main absorption, and the onset at 1 per μm may be either's.", "A uranyl group also absorbs light from about 2.5 eV (Skrodzki et al., 2018, Sci. Rep. 8, 11629), by an excitation within the group, which a band gap leaves out.", "The remaining notes are on the crystal's structure and ground state.", "The magnetic order is undecided, since the lowest states are too close to rank with confidence.", "Without a U, the gap in r²SCAN of a compound with moments on an open d shell can be several times too narrow."]}, "run_times": {"this_property": ["HSE06 single point with band energies (37 atoms, 36 k-points, bands at 7 k-points, spin-polarised): 7.8 min on 32 vCPUs (Intel Xeon).", "r²SCAN single point with independent-particle optics, 2 runs (37 atoms, 120 k-points, spin-polarised): 4.1 min (1 k-point for the optics, 73 empty bands) and 43 min (116 empty bands, k·p interpolation between the k-points) on 16 vCPUs (Intel Xeon).", "Together these used 17 vCPU-hours."]}}